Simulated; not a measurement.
{"formula": "Ta4FeCu", "space_group": "P4/mcc", "property": "plasma frequency and Fermi velocity", "method": {"name": "r²SCAN", "program": "The DFT code and BoltzTraP2 26.3.1", "known_error": "In our tests on 28 metals, its plasma frequencies missed the measured ones by 13% in the median and were mostly too high, most of all in the magnets Fe and FeSn, at 1.7 and 2.6 times the measured."}, "notes": ["BoltzTraP2 interpolated the bands from 972 irreducible k-points. The sums over the Fermi surface are at 300 K, without spin–orbit coupling. The plasma frequency is Drude's, unscreened. All electrons are taken to have one mean free path λ, which isn't calculated. Correlations that make electrons heavier are left out.", "These are the figures of the magnetic order that is given, and can change much with that order.", "The remaining notes are on the crystal's structure and ground state.", "r²SCAN puts the magnetic metals Cr, Fe and Co too low in energy beside many of their compounds, so one that has been made can seem unstable, most of all where that element is among its competing phases.", "r²SCAN can give a metal moments that are too large, or that the real one lacks, and can choose the wrong order."], "values": {"plasma_frequency_eV": 2.23, "rms_fermi_velocity_1e5_m_per_s": 1.95, "resistivity_times_mean_free_path_1e-16_ohm_m2": 21.1, "lowest_plasma_frequency_eV": 1.96, "highest_plasma_frequency_eV": 2.68, "resistivity_times_mean_free_path_along_best_axis_1e-16_ohm_m2": 15.4, "resistivity_times_mean_free_path_along_worst_axis_1e-16_ohm_m2": 25.8}, "structure": {"cell": {"a": 6.246, "c": 4.869}, "sites": [["Ta", "8m", 0.1534, 0.3362, 0], ["Fe", "2a", 0, 0, 0.25], ["Cu", "2c", 0.5, 0.5, 0.25]], "relaxed_in": "r²SCAN", "starting_structure": "a calculated one from the Alexandria database"}, "ground_state": {"method": "r²SCAN", "program": "dft", "energy_above_hull_meV_per_atom": 39, "magnetic_order": "antiferromagnetic"}, "notes_on_the_results": {"notes": ["The plasma frequency is 1.96 eV in the ab plane and 2.68 along c, with a root mean square of 2.23. On their own k-mesh, these sums have 0.79 states per eV and atom at the Fermi level.", "The resistivity times λ is 25.8 × 10⁻¹⁶ Ω m² in the ab plane and 15.4 along c, with a harmonic mean of 21.1."]}, "run_times": {"this_property": ["r²SCAN single point with band energies, 17 runs (24 atoms, 224 k-points, spin-polarised): from 50 s (bands at 33 k-points) to 2.3 min (bands at 243 k-points) on 16 vCPUs (AMD EPYC), summing to 31 min.", "BoltzTraP2, band interpolation and Boltzmann transport, 5 runs (24 atoms, 30 bands): from 4 s (33 irreducible k-points) to 18 s (972 irreducible k-points) on 4 vCPUs (AMD EPYC), summing to 36 s.", "Together these used 8.3 vCPU-hours."]}}